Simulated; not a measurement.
{"formula": "Zr3Ni2RhGa3", "space_group": "P-62m", "property": "orbital make-up of the electronic states", "method": {"name": "r²SCAN, with Löwdin's projections of the states", "program": "our DFT code", "known_error": "In our tests on 61 crystals, our DFT code and VASP agreed within 0.05 eV on a centre and 1 point on a share nine times in ten, but another choice of orbitals often changes a share by 10 to 60% of itself, and typically moves a centre by 0.1 eV, or by 0.3 for an early metal's d and 0.7 for a metal's p."}, "notes": ["Our DFT code projects the states on free atoms' orbitals, made orthogonal by Löwdin's method, and our own script averages over energy, so counts and shares are approximate.", "A shell's centre is the mean energy of the middle 80% of its filled states, over all its element's atoms, and its marks are the means around their 10% and 90% points. Its count includes its share of the bonds, so a formally empty shell has one too.", "Energies are from the Fermi level, and states are counted down to −12 eV, or −17 for Zr 4d, Ga 4s and Ga 4p. A shell may have gaps between its marks, so its centre is a mean and needn't be a level. Weight in a distant band can pull a mark far out, and the centre too.", "Densities of states are of both spins, and are converged to about 5%, except beside narrow peaks and in dips. Those at the Fermi level are averaged over about 0.1 eV, so beside a steep edge they take in its tail.", "The rest of the states lies in shells that aren't named, such as most elements' outer s, or in no orbital, as between the atoms. Most metals' empty p shells aren't projected on, so their neighbours' counts and shares take in part of that weight."], "values": {"filled_shells": {"Zr 4d": {"electrons_per_atom": 3.0, "centre_eV": -2.36, "lower_mark_eV": -5.5, "upper_mark_eV": -0.4}, "Ni 3d": {"electrons_per_atom": 8.8, "centre_eV": -2.31, "lower_mark_eV": -3.2, "upper_mark_eV": -1.3}, "Rh 4d": {"electrons_per_atom": 8.3, "centre_eV": -2.81, "lower_mark_eV": -4.6, "upper_mark_eV": -1.2}, "Ga 4s": {"electrons_per_atom": 1.1, "centre_eV": -6.99, "lower_mark_eV": -8.5, "upper_mark_eV": -3.1}, "Ga 4p": {"electrons_per_atom": 2.4, "centre_eV": -2.8, "lower_mark_eV": -5.7, "upper_mark_eV": -0.5}}, "states_at_the_fermi_level_per_eV_per_atom": 0.47, "mean_states_per_eV_per_atom_in_ranges_from_the_fermi_level": {"−1.5 to 0 eV": 0.71, "−0.3 to 0 eV": 0.69, "0 to 0.3 eV": 0.34, "0 to 1.5 eV": 0.54}, "shares_at_the_fermi_level_percent": {"Zr 4d": 40, "Ga 4p": 24, "Ni 3d": 16, "Rh 4d": 10, "Ga 4s": 1, "the rest": 9}, "states_at_the_fermi_level_per_eV_per_atom_of_its_element": {"Zr 4d": 0.58, "Ni 3d": 0.34, "Rh 4d": 0.43, "Ga 4s": 0.014, "Ga 4p": 0.34}}, "structure": {"cell": {"a": 6.998, "c": 3.407}, "sites": [["Zr", "3f", 0.4006, 0, 0], ["Ni", "2d", "1/3", "2/3", 0.5], ["Rh", "1a", 0, 0, 0], ["Ga", "3g", 0.7258, 0, 0.5]], "relaxed_in": "r²SCAN", "starting_structure": "a calculated one from the Open Quantum Materials Database"}, "ground_state": {"method": "r²SCAN", "program": "our DFT code", "energy_above_hull_meV_per_atom": 20, "magnetic_order": "none"}, "notes_on_the_results": {"notes": ["Within 1.5 eV of the Fermi level the density of states, per eV and atom and averaged over about 0.1 eV, is highest (1.15) at +1.45 eV. Within 1.5 eV of the Fermi level it is lowest (0.22) at +0.90 eV."]}, "run_times": {"this_property": ["Our DFT code, r²SCAN single point with density of states (9 atoms, 360 k-points, 2,299-point k-mesh for the density of states): 69 s on 4 vCPUs (AMD EPYC)."]}}